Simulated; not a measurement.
{"step": "Ni(CH3CH(CH3)NC(CH3)NC(CH3)CH3)* → Ni* + CH3CH(CH3)NC(CH3)NC(CH3)CH3*", "face": "δ-Ni₂Si(100)", "about": "Part of a network of reactions for the thermal atomic layer deposition of Ni2Si on itself. The slab was cut from the crystal at rev-vdW-DF2's lattice (a = 5.016, b = 3.715, c = 7.040 Å), and is 6.9 Å thick, with its lowest 44% of atoms held and Ni outermost. In rev-vdW-DF2 it had the lowest surface energy, by only 1 to 3%, of 57 endings of 9 low-index faces that aren't polar, each in its smallest cell, at chemical potentials midway between those of the film's equilibria with its two neighbouring solids. In rev-vdW-DF2's tests of this slab with Cl, CO and an adatom, a finer k-mesh than the energies' moved an energy of adsorption by up to 0.007 eV (0.5%), a wider cell (where the site was the same) by 0.009 eV (0.7%), and more held layers by 0.07 eV (5.0%), where the percentages are of those energies' mean size. The film is taken to be this form of the crystal, though it may grow in another, or be amorphous.", "method": "Plane-wave PAW DFT in our DFT code. rev-vdW-DF2 made the structures and vibrations, from starts that learned potentials proposed, and r²SCAN+rVV10, optB88-vdW and RPBE are single points on those structures. optB88-vdW is close kin to rev-vdW-DF2, so their agreement shows little, and RPBE has no dispersion, so it binds large fragments too weakly. A star marks what is adsorbed. Each fragment is alone in its cell on a clean face, where a film that grows is crowded and rough. Energies are electronic, with no zero-point energy unless they say so. The slab is Ni72Si36, with its lowest 48 atoms held, in a cell of 1.57 nm² by 25 Å, with a dipole correction. Its k-mesh is 2×2 shifted for structures and 2×2 shifted for energies, which are extrapolated from a Gaussian smearing of 0.2 eV. Each energy had a search for lower electronic states. rev-vdW-DF2's also tested for a magnet, and the other methods have spin only where it found one. Wavenumbers are with the slab held still, so by the reduced mass the stretch of a bond to one of its atoms is too low, by up to about half where that atom is much the lighter. Reactants and products are each at their lowest found, and apart, from runs that aren't among those timed here. Atoms count as bonded within 1.22 times the sum of their covalent radii plus 0.1 Å, and hollows of different stacking aren't told apart.", "search": "The learned potential PET-MAD began 32 scans, and refined the lowest, which it also tried at 24 other places. Another learned potential climbed from 32 copies of the lowest tops. DFT tried 4 of the lowest paths, and a lower one may exist. Moves between sites and conformers are taken to be faster than the step. One calculator jumped between all these structures, which is the likely cause of any warning on its trajectory's energy.", "known_errors": ["Against 15 barriers of small molecules on Ru, Rh, Ir and NiAl, derived from measurements (three are those of functionals that match molecular beams, one of them RPBE), the mean absolute error was 0.41 eV (46% of the mean size) in rev-vdW-DF2, 0.50 (55%) in r²SCAN+rVV10, 0.35 (39%) in optB88-vdW and 0.16 (18%) in RPBE. On average rev-vdW-DF2 put the 7 from the gas 0.56 eV (77%) too low, the 5 splittings on the surface 0.29 eV (31%) too low and the 3 recombinations 0.28 eV (22%) too high. In rev-vdW-DF2, 29 differences between them of over 0.2 eV (0.87 on average) were 58% off, and 86% had the right sign. So rev-vdW-DF2 missed our pass mark (0.2 eV and 25%, with differences under 50% off and 85% right in sign). RPBE met it. Trends between faces are barely tested. No measured case had a halogen, a precursor or a large ligand, or was on Mo or a silicide.", "In all 26 whole reactions that were checked against tabulated enthalpies (of metal halides, carbonyls and RuO₄), all four methods put the way from the gaseous precursor to the film too far uphill, by a mean 1.6 to 1.9 eV a molecule (47% to 57% of the mean size). Their spread doesn't show this error, and how it's shared among the steps is unknown.", "A random 162 steps were searched again on PET-MAD alone, about three times as hard and from another seed. In rev-vdW-DF2 its top was over 0.1 eV lower (about 14% of a typical barrier) in 24, and that much higher in 11. Only 10 of the lower ones were converged saddles that lead to the products, and those were at most 0.5 eV lower.", "As a test of the program alone, VASP made r²SCAN+rVV10 single points on the same structures for 1099 steps of smaller fragments without spin. Its barriers differed from our DFT code's by a mean 0.004 eV (0.6% of their mean size), and by at most 0.03."], "outcome": "The top is a saddle that was converged on DFT's forces, with a negative curvature along its mode. DFT relaxations from its two sides gave the structures before and after it. Those could stop at 0.05 eV/Å, so either may be a shelf and no true minimum.", "top_above_the_reactants_eV": {"rev-vdW-DF2": 0.27, "r²SCAN+rVV10": 0.33, "optB88-vdW": 0.23, "RPBE": 0.35, "range": "0.12 eV, 41% of their mean size (0.10 eV without RPBE)"}, "reaction_energy_eV": {"rev-vdW-DF2": 0.13, "r²SCAN+rVV10": 0.21, "optB88-vdW": 0.09, "RPBE": 0.13, "range": "0.12 eV, 86% of their mean size (0.12 eV without RPBE)", "signs": "agree"}, "rates": {"about": "By transition-state theory, at kT/h over the highest in free energy of the top and the two sides, with no tunnelling, diffusion or count of equivalent paths. Where two fragments meet, a constant is per site, and is to be multiplied by both coverages. The adsorbate's atoms vibrate harmonically on a rigid slab, with imaginary modes and those under 50 cm⁻¹ raised to that, which understates the entropy of what is loosely bound.", "°C": [200, 300, 400], "forward": {"rev-vdW-DF2_zero_point_change_to_the_top_eV": 0.0, "rev-vdW-DF2_prefactor_over_the_top_at_300_°C_per_s": "1.9e+12", "log10_rate_constant_per_s": {"rev-vdW-DF2": [9.5, 10.0, 10.3], "r²SCAN+rVV10": [8.8, 9.4, 9.8], "optB88-vdW": [9.8, 10.3, 10.6], "RPBE": [8.5, 9.2, 9.7], "range": [1.3, 1.1, 0.9], "range_without_RPBE": [1.0, 0.9, 0.8]}}, "backward": {"rev-vdW-DF2_zero_point_change_to_the_top_eV": 0.0, "rev-vdW-DF2_prefactor_over_the_top_at_300_°C_per_s": "2.0e+12", "log10_rate_constant_per_s": {"rev-vdW-DF2": [10.9, 11.1, 11.3], "r²SCAN+rVV10": [11.0, 11.3, 11.4], "optB88-vdW": [10.8, 11.0, 11.2], "RPBE": [10.0, 10.4, 10.7], "range": [1.0, 0.9, 0.7], "range_without_RPBE": [0.2, 0.3, 0.2]}}}, "in_rev-vdW-DF2": {"apart": {"Ni(CH3CH(CH3)NC(CH3)NC(CH3)CH3)*": "Ni to 4 Ni and 2 Si; C to 1 Ni; N to 1 Ni", "Ni*": "Ni to 4 Ni and 3 Si", "CH3CH(CH3)NC(CH3)NC(CH3)CH3*": "C to 1 Ni; N to 1 Ni (×2)"}, "along_the_path": {"before": {"eV_against_the_top_on_the_structures_mesh": -0.22, "parting_Ni1–N11_Å": 1.98, "bonded": "Ni to 3 Ni and 2 Si; C to 1 Ni; N to 1 Ni (×2)"}, "top": {"eV_against_the_top_on_the_structures_mesh": 0.0, "parting_Ni1–N11_Å": 2.71, "bonded": "Ni to 4 Ni and 2 Si; C to 1 Ni; N to 1 Ni (×2)"}, "after": {"eV_against_the_top_on_the_structures_mesh": -0.12, "parting_Ni1–N11_Å": 3.59, "bonded": "Ni to 4 Ni and 3 Si; C to 1 Ni; N to 1 Ni (×2)"}}, "at_the_top": {"bonds_to_the_slab_Å": {"Ni1–Si(s)": [2.25, 2.29], "Ni1–Ni(s)": [2.4, 2.62, 2.62, 2.64], "C6–Ni(s)": [2.01], "N11–Ni(s)": [1.96], "N17–Ni(s)": [1.94]}, "own_bonds_Å": {"C2–C6": 1.51, "C6–C7": 1.51, "C6–N11": 1.39, "N11–C12": 1.38, "C12–C13": 1.52, "C12–N17": 1.31, "N17–C18": 1.49, "C18–C20": 1.53, "C18–C24": 1.53}, "bader_charge_e": -0.37, "bader_charges_e": {"Ni1": -0.04, "C2": 0.02, "C6": 0.34, "C7": 0.02, "N11": -1.11, "C12": 1.0, "C13": 0.03, "N17": -1.09, "C18": 0.34, "C20": 0.02, "C24": 0.01}, "work_function_eV": {"clean": 4.96, "with_it": 3.92}, "d_band_centre_of_the_bonded_atoms_when_clean_eV": -1.59, "largest_move_of_a_slab_atom_Å": 0.36, "wavenumbers_cm-1": "48i 56 68 74 81 93 152 157 176 182 189 204 206 212 216 249 249 263 277 296 321 383 423 459 473 483 521 573 647 747 814 869 890 913 923 935 955 998 1013 1034 1042 1108 1112 1150 1183 1237 1290 1325 1330 1343 1346 1353 1356 1359 1393 1404 1409 1413 1423 1427 1430 1436 1439 1455 1498 2805 2873 2901 2934 2954 2963 2968 2975 2985 3006 3008 3011 3011 3016 3018 3067", "structure_Å": "Ni1 0.00 0.00 0.36; C2 0.02 4.46 2.84; H3 1.05 4.74 2.60; H4 -0.07 4.33 3.93; H5 -0.64 5.29 2.56; C6 -0.41 3.20 2.11; C7 -1.82 2.75 2.40; H8 -2.09 1.83 1.86; H9 -2.55 3.53 2.16; H10 -1.91 2.54 3.49; N11 0.54 2.23 1.80; C12 1.68 2.02 2.54; C13 1.44 1.99 4.04; H14 1.73 1.02 4.46; H15 0.38 2.13 4.25; H16 2.01 2.78 4.57; N17 2.84 1.71 2.01; C18 3.98 1.45 2.92; H19 3.61 1.46 3.95; C20 5.02 2.57 2.82; H21 4.55 3.55 3.01; H22 5.49 2.60 1.83; H23 5.81 2.41 3.57; C24 4.59 0.07 2.70; H25 3.82 -0.72 2.70; H26 5.12 0.01 1.73; H27 5.32 -0.15 3.50; Ni(s) -0.24 -0.47 -1.98; Ni(s) 1.09 1.58 -1.42; Si(s) -1.20 1.54 -0.77; Si(s) 2.03 -0.41 -0.60; Ni(s) -2.37 -0.43 -0.67; Ni(s) 0.72 -2.33 -0.65; Ni(s) 0.11 3.24 0.17; Ni(s) 3.16 1.54 0.10"}}, "notes": ["Whatever has over nine atoms other than H is in a wider cell than the rest. Each energy is taken against its own cell's clean slab."], "run_times": ["a search for a fragment's poses with the learned potential PET-MAD (135 atoms): 1,477 s on 16 vCPUs (AMD EPYC).", "a search for a step's saddles with the learned potential PET-MAD (135 atoms): 2,373 s on 16 vCPUs (Intel Xeon).", "rev-vdW-DF2 search for a saddle and its ends in our DFT code, with the learned potential PET-MAD choosing the steps, 2 runs (135 atoms): 1,240 to 2,045 s each on 16 vCPUs (Intel Xeon).", "rev-vdW-DF2 relaxation of a slab in our DFT code (108 atoms): 70 s on 16 vCPUs (AMD EPYC).", "rev-vdW-DF2 single point on a slab in our DFT code, with a search for lower electronic states, 3 runs (108 to 135 atoms): 65 to 739 s each on 16 vCPUs (AMD EPYC).", "r²SCAN+rVV10 single point on a slab in our DFT code, with a search for lower electronic states, 2 runs (108 to 135 atoms): 272 to 289 s each on 16 vCPUs (AMD EPYC).", "optB88-vdW single point on a slab in our DFT code, with a search for lower electronic states, 2 runs (108 to 135 atoms): 76 to 116 s each on 16 vCPUs (AMD EPYC).", "RPBE single point on a slab in our DFT code, with a search for lower electronic states, 2 runs (108 to 135 atoms): 70 to 93 s each on 16 vCPUs (AMD EPYC, Intel Xeon).", "searches for saddles and their ends with a learned potential, and not DFT (135 atoms): 41 s on one shared H100.", "rev-vdW-DF2 force constants of an adsorbate by finite differences in our DFT code, 5 runs (135 atoms): 889 to 2,783 s each on 16 vCPUs (AMD EPYC, Intel Xeon)."]}